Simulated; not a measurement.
{"formula": "Zr2GaBi3", "space_group": "P-4m2", "property": "relaxed structure and formation energy", "method": {"name": "r²SCAN", "program": "our DFT code", "known_error": "On compounds other than oxides and halides in our tests, it missed measured formation enthalpies by 0.06 eV per atom and volumes by 1.6% on average. Its competing phases and elements may have used any of our builds. Put on one zero, their energies agreed within 0.13 meV per atom in nine of ten, but about one magnetic run in fifty ended in another state."}, "notes": ["A learned potential took the relaxation's first steps, and DFT finished it. No distortion of lower symmetry was looked for, except any that an order of spins or orbitals brings, so the crystal may be unstable against one.", "The values with spin–orbit coupling rest on a further run, with no atom moved. All the others leave it out. In our tests on six compounds, our DFT code and VASP differed by 0.01 eV per atom on average in the coupling's effect on the formation energy.", "The hull is built from a list of measured and predicted phases of these elements, in the same method. Most of those were relaxed by a learned potential and then loosely by DFT, which in a few left the potential's cell as it was.", "In our tests the cohesive energies of 22 transition metals missed by 0.4 eV per atom on average, and a compound carries its elements' errors in proportion.", "Without spin–orbit coupling, which lowers free atoms of Tl, Pb, Bi and Po, the cohesive energy is too high.", "The states at the Fermi level are averaged over about 0.1 eV.", "A label such as Bi1 counts that element's sites, in the structure's order.", "The formation energy is relative to ω-Zr (lower in r²SCAN than its usual form), α-Ga and rhombohedral Bi.", "Our list of phases has no other structure of this formula, so none was compared."], "values": {"formation_energy_eV_per_atom": -0.378, "energy_above_hull_meV_per_atom": 49, "cohesive_energy_eV_per_atom": 3.89, "band_gap_eV": 0.0, "states_at_fermi_level_per_eV_per_atom": 0.4, "unenhanced_sommerfeld_coefficient_mJ_per_K2_per_mol_of_atoms": 0.93, "density_g_per_cm3": 9.94, "volume_Å3_per_atom": 24.47, "magnetic_order": "none", "formation_energy_with_spin_orbit_eV_per_atom": -0.359, "band_gap_with_spin_orbit_eV": 0.0, "states_at_fermi_level_with_spin_orbit_per_eV_per_atom": 0.32, "dimensions_of_bonding": 3, "is_polar": false, "nearest_neighbours_Å": {"Ga–Bi": 2.87, "Zr–Bi": 3.07, "Zr–Ga": 3.07}, "neighbours": {"Zr": "2 Ga at 3.07 Å and 7 Bi (6 at 3.07 and 1 at 3.22 Å)", "Ga": "4 Bi at 2.87 Å and 4 Zr at 3.07 Å", "Bi1": "4 Ga at 2.87 Å and 4 Zr at 3.07 Å", "Bi2": "5 Zr (4 at 3.07 and 1 at 3.22 Å) and 4 Bi at 3.57 Å"}, "lowest_mixture_of_other_formulas": [{"formula": "ZrBi2", "space_group": "Pnnm", "share_of_atoms": 0.7, "formation_energy_eV_per_atom": -0.353, "structure_is_from": "the Materials Project"}, {"formula": "Zr3Ga5", "space_group": "Cmcm", "share_of_atoms": 0.267, "formation_energy_eV_per_atom": -0.673, "structure_is_from": "the Materials Project"}, {"formula": "Bi", "share_of_atoms": 0.033}], "energy_above_that_mixture_meV_per_atom": 49}, "structure": {"cell": {"a": 4.054, "c": 8.933}, "sites": [["Zr", "2g", 0, 0.5, 0.2582], ["Ga", "1a", 0, 0, 0], ["Bi", "1b", 0.5, 0.5, 0], ["Bi", "2g", 0, 0.5, 0.6186]], "relaxed_in": "r²SCAN", "before_relaxation": {"source": "a calculated one from the Alexandria database", "space_group": "P-4m2", "cell": {"a": 4.088, "c": 8.952}, "sites": [["Zr", "2g", 0, 0.5, 0.2576], ["Ga", "1a", 0, 0, 0], ["Bi", "1b", 0.5, 0.5, 0], ["Bi", "2g", 0, 0.5, 0.6187]]}}, "notes_on_the_results": {"notes": ["No lower state came from starting with parallel or opposed spins."]}, "run_times": {"relaxation_and_ground_state": ["The learned potential PET-MAD, first guess at the structure, which DFT may not use (6 atoms): 18 s on 4 vCPUs (Intel Xeon).", "Our DFT code, r²SCAN single point, 11 runs: from 8 s (6 atoms, 256 k-points, light settings) to 22 s (12 atoms, 108 k-points, spin-polarised, light settings) on 4 vCPUs (AMD EPYC), summing to 2.6 min.", "Our DFT code, r²SCAN single point (12 atoms, 108 k-points, spin-polarised, light settings): 10 s on 16 vCPUs (AMD EPYC).", "Our DFT code, r²SCAN relaxation (6 atoms, 294 k-points, 6 steps): 22 s on 4 vCPUs (AMD EPYC).", "Our DFT code, r²SCAN single point with band energies (6 atoms, 294 k-points, bands at 148 k-points): 17 s on 4 vCPUs (AMD EPYC).", "Our DFT code, r²SCAN single point with density of states (6 atoms, 128 k-points, 1,024-point k-mesh for the density of states): 17 s on 4 vCPUs (AMD EPYC).", "Our DFT code, r²SCAN+SOC single point with density of states (6 atoms, 128 k-points, 1,024-point k-mesh for the density of states): 19 s on 16 vCPUs (AMD EPYC).", "Together these used 23 vCPU-minutes."]}}